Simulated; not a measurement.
{"formula": "LaMgNiFeO6", "space_group": "Pc", "property": "plasma frequency and Fermi velocity", "method": {"name": "r²SCAN+U (U = 2.4 eV on Ni and 2.5 eV on Fe)", "program": "The DFT code and BoltzTraP2 26.3.1", "known_error": "In our tests on 28 metals, its plasma frequencies missed the measured ones by 13% in the median and were mostly too high, most of all in the magnets Fe and FeSn, at 1.7 and 2.6 times the measured."}, "notes": ["These figures depend on the U, and this method can leave a real Mott insulator metallic.", "These are the figures of the magnetic order that is given, and can change much with that order.", "The remaining notes are on the crystal's structure and ground state.", "r²SCAN+U can choose the wrong magnetic order, or give one to a crystal that really has none."], "caution": "Some of these results are doubtful; see the notes after them.", "values": {"plasma_frequency_eV": null, "rms_fermi_velocity_1e5_m_per_s": null, "resistivity_times_mean_free_path_1e-16_ohm_m2": null, "spin_polarisation_of_current_percent": null}, "structure": {"cell": {"a": 5.261, "b": 5.4, "c": 9.186, "beta": 125.25}, "sites": [["La", "2a", 0, 0.2201, 0], ["Mg", "2a", 0.4639, 0.3076, 0.4985], ["Ni", "2a", 0.2415, 0.2462, 0.7486], ["Fe", "2a", 0.7465, 0.253, 0.2524], ["O", "2a", 0.0296, 0.4931, 0.805], ["O", "2a", 0.0966, 0.0554, 0.3065], ["O", "2a", 0.4395, 0.486, 0.2031], ["O", "2a", 0.5017, 0.0394, 0.6934], ["O", "2a", 0.5702, 0.2942, 0.0081], ["O", "2a", 0.8584, 0.2344, 0.4918]], "relaxed_in": "r²SCAN+U (U = 2.4 eV on Ni and 2.5 eV on Fe)", "starting_structure": "a calculated one from the Alexandria database"}, "ground_state": {"method": "r²SCAN+U", "program": "dft", "energy_above_hull_meV_per_atom": 117, "magnetic_order": "ferromagnetic"}, "notes_on_the_results": {"notes": ["BoltzTraP2 interpolated the bands from 1962 irreducible k-points. The sums over the Fermi surface are at 300 K, without spin–orbit coupling. The plasma frequency is Drude's, unscreened. All electrons are taken to have one mean free path λ, which isn't calculated. Correlations that make electrons heavier are left out. The figures below failed a check, so they are only a guide, and aren't given as values.", "The plasma frequency is 0.31 eV at 2° from a, 0.26 along b and 0.16 at 2° from the normal to the ab plane, with a root mean square of 0.25. The root-mean-square velocity is 1.59 × 10⁵ m/s.", "The resistivity times λ is 1000 × 10⁻¹⁶ Ω m² along a, 1300 along b and 2600 normal to the ab plane, with a harmonic mean of 1400. A product of over 999 isn't given as a value, since it is only rough, and the k-mesh's noise can make it far too low.", "The mean plasma frequency is 0.25 eV for the majority spin and 0.00 eV for the minority spin, which add in squares. In these sums the two spins have 0.01 and 0.00 states per eV and atom. With one relaxation time, the current's spin polarisation is 100%, in favour of the majority spin.", "With under 0.02 states per eV and atom at the Fermi level the sums are unsure, since the k-meshes may miss or misjudge such small pockets of carriers. The valence and conduction bands overlap by next to nothing, if at all, so the number of carriers depends strongly on the temperature.", "A plasma frequency under 0.2 eV may be mostly the k-mesh's noise.", "The remaining notes are on the crystal's structure and ground state.", "The gap depends on the magnetic order: on the k-points of the final runs in r²SCAN+U, an order with opposed spins at +19.2 meV per Ni or Fe atom has a gap of about 0.6 eV, where the given order has none.", "The crystal comes out as a metal with its U, which suits insulators: a U favours moments, and an order of charges or orbitals that would open a gap can be missed."]}, "run_times": {"this_property": ["r²SCAN+U single point with band energies, 12 runs (20 atoms, 420 k-points, spin-polarised): from 47 s (bands at 104 k-points) to 2.6 min (bands at 320 k-points) on 16 vCPUs (AMD EPYC), summing to 22 min.", "BoltzTraP2, band interpolation and Boltzmann transport, 4 runs (20 atoms, 6 bands): from 3 s (104 irreducible k-points) to 19 s (1,962 irreducible k-points) on 4 vCPUs (Intel Xeon), summing to 29 s.", "Together these used 6.0 vCPU-hours."]}}